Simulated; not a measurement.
{"formula": "ZnSnAs2", "space_group": "I-42d", "property": "vacancy", "of": {"defect": "Zn vacancy", "charge": 0}, "method": {"name": "r²SCAN+rVV10 supercell, relaxed in a fixed cell", "program": "dft", "known_error": "In 25 pure metals the vacancy's energy was 0.3 eV from the measured one on average and up to 1.1 eV off, and five vacancies other than O's in compounds with a gap were 0.2 to 1.1 eV too low; no alloy or metallic compound was checked, and of magnetic compounds only two oxides, whose O vacancies were 0.3 and 0.9 eV too high."}, "notes": ["It is in a supercell of 64 atoms that repeats every 11.7 Å.", "In the compound the chemical potential of Zn is at most its element's, and wherever it is lower, the vacancy costs less by as much.", "This functional tends to spread holes that may really be localised, with a distortion and a deep level, and no starting structure was made to localise a single one.", "Only the neutral defect was calculated, though in a crystal with a gap a charged one may cost less.", "The values leave out spin–orbit coupling.", "The remaining notes are on the crystal's structure and ground state.", "With spin–orbit coupling a gap in r²SCAN+rVV10 is usually too narrow, so it needn't be nearer the real one than the gap without."], "caution": "Some of these results are doubtful; see the notes after them.", "structure": {"cell": {"a": 5.838, "c": 11.718}, "sites": [["Zn", "4a", 0, 0, 0], ["Sn", "4b", 0, 0, 0.5], ["As", "8d", 0.2261, 0.25, 0.125]], "relaxed_in": "r²SCAN+rVV10", "starting_structure": "a measured one from the Crystallography Open Database"}, "values": {"formation_energy_with_its_atom_put_in_its_element_eV": 2.23, "the_same_with_no_atom_moved_eV": 2.72, "element_as": "hcp Zn (space group P6_3/mmc)", "change_of_net_moment_muB": 0.0}, "ground_state": {"method": "r²SCAN+rVV10", "program": "dft", "energy_above_hull_meV_per_atom": 0, "magnetic_order": "none"}, "notes_on_the_results": {"notes": ["Relaxing moves the nearest atoms: 4 As by 0.26 Å inwards. The distances that shorten by 0.4 Å or more, to under 3.6 Å, are 2 As–As from 3.94 to 3.53 Å.", "The crystal's gap in r²SCAN+rVV10 is 0.38 eV, and the vacancy leaves 2.0 holes in the valence band or near it. Electrons or holes crowd the band of so small a cell, and an estimate of that, 0.20 eV, has been taken off the energy. Even so, the vacancy's energy can lie 0.5 eV from a lone one's.", "A learned potential (PET-OMat) gave DFT its first guess, and found no other low minimum by pushing the atoms around this vacancy. Two further starting structures for DFT had a new bond between two of the vacancy's anions. Those gave no clearly lower form.", "The remaining notes are on the crystal's structure and ground state.", "In r²SCAN+rVV10, a gap as narrow as this crystal's is often half the real one, or less."]}, "run_times": {"this_property": ["The learned potential PET-OMat, relaxations of a supercell with a vacancy (63 atoms, 1 defect position): 40 s on 16 vCPUs (AMD EPYC).", "r²SCAN+rVV10 relaxation in a fixed cell, 4 runs (9 k-points): from 31 s (63 atoms, 4 steps) to 2.2 min (63 atoms, 7 steps) on 16 vCPUs (AMD EPYC), summing to 5.3 min.", "r²SCAN+rVV10 single point, 8 runs (63 atoms): from 28 s (9 k-points) to 93 s (9 k-points, spin-polarised) on 16 vCPUs (AMD EPYC), summing to 9.1 min.", "r²SCAN+rVV10 single point (8 atoms, 72 k-points): 8 s on 4 vCPUs (AMD EPYC).", "Together these used 4.0 vCPU-hours.", "Its runs, timed or not, include those on the perfect crystal, but not any shared ones behind its element's energy."]}}